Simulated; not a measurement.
{"step": "CCHCHCCHC* → CCHCHC* + CHC*", "covered_by": "O*, 10 in the cell, or 9.8 a nm²", "face": "Ru(0001)", "about": "Part of a network of reactions for the thermal atomic layer deposition of Ru on itself. The slab was cut from the crystal at rev-vdW-DF2's lattice (a = 2.711, c = 4.276 Å), and is 6.4 Å thick, with its lowest 50% of atoms held. In rev-vdW-DF2's tests of this slab with Cl, CO and an adatom, a finer k-mesh than the energies' moved an energy of adsorption by up to 0.01 eV (0.5%), a wider cell (where the site was the same) by 0.01 eV (0.6%), and more held layers by 0.07 eV (3.3%), where the percentages are of those energies' mean size.", "method": "Plane-wave PAW DFT in our DFT code. rev-vdW-DF2 made the structures and vibrations, from starts that learned potentials proposed, and r²SCAN+rVV10, optB88-vdW and RPBE are single points on those structures. optB88-vdW is close kin to rev-vdW-DF2, so their agreement shows little. RPBE has no dispersion, so it binds large fragments too weakly, to the slab and to each other. A star marks what is adsorbed. Energies are electronic, with no zero-point energy unless they say so. PET-MAD ran with D3 dispersion. The slab is Ru64, with its lowest 32 atoms held, in a cell of 1.02 nm² by 25 Å, with a dipole correction. Its k-mesh is 2×2 shifted for structures and 3×3 shifted for energies, which are extrapolated from a Gaussian smearing of 0.2 eV. Each energy had a search for lower electronic states. rev-vdW-DF2's also tested for a magnet, and the other methods have spin only where it found one. In a bond or a structure the slab's atoms are marked (s) and the layer's (l), and z is from the slab's highest atom under the layer alone. Atoms count as bonded within 1.22 times the sum of their covalent radii plus 0.1 Å, and hollows of different stacking aren't told apart. Wavenumbers are with the slab held still, so by the reduced mass the stretch of a bond to one of its atoms is too low, by up to about half where that atom is much the lighter. The layer is held still too, so the stretch of a heavy atom's bond to one of its light atoms can be several times too low. The layer's copies are spectators, and whatever the equation names is added to them. Every structure has that same count, which stay whole on the slab but are arranged anew, and its energy is taken against the layer alone, as its own search arranged it, which needn't be the lowest way. What is added can squeeze the spectators into the rest of a small cell, which can cost more than on a wide face at this coverage. Only a metal atom that is added, bare or in a complex, may bond to spectators, and not if one of its ligands is their like. Any other bond to one counts as another species, and so as another step. Whether such a layer would form, or last at a process's temperature, isn't tested here. Each reactant and product is at its lowest found, in a cell of its own with the whole layer.", "the_layer_alone_in_rev-vdW-DF2": {"copies_by_their_bonds": {"O to 3 Ru": 10}}, "search": "The learned potential PET-MAD began 18 scans and 40 guesses with the bonds half made, tried tops in 64 further arrangements of the spectators, and refined the lowest. DFT tried 2 of its lowest paths, and a lower one may exist. Moves between sites, of the spectators too, are taken to be faster than the step.", "known_errors": ["Against 15 barriers of small molecules on Ru, Rh, Ir and NiAl, derived from measurements (three are those of functionals that match molecular beams, one of them RPBE), the mean absolute error was 0.41 eV (46% of the mean size) in rev-vdW-DF2, 0.50 (55%) in r²SCAN+rVV10, 0.35 (39%) in optB88-vdW and 0.16 (18%) in RPBE. On average rev-vdW-DF2 put the 7 from the gas 0.56 eV (77%) too low, the 5 splittings on the surface 0.29 eV (31%) too low and the 3 recombinations 0.28 eV (22%) too high. In rev-vdW-DF2, 29 differences between them of over 0.2 eV (0.87 on average) were 58% off, and 86% had the right sign. So rev-vdW-DF2 missed our pass mark (0.2 eV and 25%, with differences under 50% off and 85% right in sign). RPBE met it. Trends between faces are barely tested. No measured case had a halogen, a precursor or a large ligand, or was on Mo or a silicide.", "That check is of clean faces. Among spectators only two values were checked, water's binding among O on Ru and CO's barrier to burning among O on Rh (with 0.44 of a layer, against the measured 0.5), and the mean absolute error was 0.18 eV (20% of the mean size) in rev-vdW-DF2, 0.33 (37%) in r²SCAN+rVV10, 0.18 (21%) in optB88-vdW and 0.27 (30%) in RPBE. These are too few for a pass.", "A lower arrangement may exist. A fragment that is no step's reactant has seldom had such a start.", "Of 161 random states and tops on covered faces, a search twice as long from another seed found one lower by over 0.1 eV for 29 (18%), by 1.12 eV at most, and only a higher one for 25. It found one for 1 of the 2 that had none.", "In 14 random cases with no spin in the narrower cells, VASP's r²SCAN+rVV10 gave the saddles' heights over their two ends within 0.008 eV of this program's on average (1.0% of their mean size), and 0.04 eV at worst."], "outcome": "The top is a saddle that was converged on DFT's forces, with a negative curvature along its mode. DFT relaxations from its two sides gave the structures before and after it. Those could stop at 0.05 eV/Å, so either may be a shelf and no true minimum.", "top_above_the_reactants_eV": {"covered": {"rev-vdW-DF2": 1.53, "r²SCAN+rVV10": 1.55, "optB88-vdW": 1.59, "RPBE": 1.69, "range": "0.16 eV, 10% of their mean size (0.06 eV without RPBE)"}, "clean": {"rev-vdW-DF2": 1.11, "r²SCAN+rVV10": 1.12, "optB88-vdW": 1.16, "RPBE": 1.13}}, "top_above_the_products_eV": {"covered": {"rev-vdW-DF2": 1.1, "r²SCAN+rVV10": 1.14, "optB88-vdW": 1.08, "RPBE": 1.36, "range": "0.28 eV, 24% of their mean size (0.06 eV without RPBE)"}, "clean": {"rev-vdW-DF2": 1.13, "r²SCAN+rVV10": 1.23, "optB88-vdW": 1.15, "RPBE": 1.18}}, "reaction_energy_eV": {"covered": {"rev-vdW-DF2": 0.42, "r²SCAN+rVV10": 0.41, "optB88-vdW": 0.51, "RPBE": 0.33, "range": "0.18 eV, 43% of their mean size (0.10 eV without RPBE)", "signs": "agree"}, "clean": {"rev-vdW-DF2": -0.03, "r²SCAN+rVV10": -0.11, "optB88-vdW": 0.01, "RPBE": -0.05}}, "rise_of_the_top_from_the_clean_face_eV": {"rev-vdW-DF2": 2.78, "r²SCAN+rVV10": 2.86, "optB88-vdW": 2.7, "RPBE": 3.13, "range": "0.43 eV, 15% of their mean size (0.16 eV without RPBE)", "signs": "agree"}, "rates": {"about": "By transition-state theory, at kT/h over the highest in free energy of the top and the two sides, with no tunnelling, diffusion or count of equivalent paths. Where two fragments meet, a constant is per site, and is to be multiplied by both coverages. The adsorbate's atoms vibrate harmonically on a rigid slab, with imaginary modes and those under 50 cm⁻¹ raised to that, which understates the entropy of what is loosely bound. They leave out the layer's own vibrations and the entropy of its arrangements.", "°C": [200, 300, 400], "forward": {"rev-vdW-DF2_zero_point_change_to_the_top_eV": -0.09, "rev-vdW-DF2_prefactor_over_the_top_at_300_°C_per_s": "9.8e+12", "log10_rate_constant_per_s": {"rev-vdW-DF2": [-2.4, 0.3, 2.3], "r²SCAN+rVV10": [-2.7, 0.1, 2.1], "optB88-vdW": [-3.1, -0.2, 1.8], "RPBE": [-4.2, -1.1, 1.1], "range": [1.8, 1.4, 1.2], "range_without_RPBE": [0.7, 0.5, 0.5]}}, "backward": {"rev-vdW-DF2_zero_point_change_to_the_top_eV": -0.01, "rev-vdW-DF2_prefactor_over_the_top_at_300_°C_per_s": "4.1e+12", "log10_rate_constant_per_s": {"rev-vdW-DF2": [0.9, 3.0, 4.4], "r²SCAN+rVV10": [0.6, 2.7, 4.2], "optB88-vdW": [1.2, 3.2, 4.6], "RPBE": [-1.8, 0.8, 2.5], "range": [3.0, 2.4, 2.1], "range_without_RPBE": [0.6, 0.5, 0.4]}}}, "in_rev-vdW-DF2": {"apart": {"CCHCHCCHC*": "C to 3 Ru (×3); C to 1 Ru", "CHC*": "C to 3 Ru; C to 2 Ru", "CCHCHC*": "C to 3 Ru (×2)"}, "along_the_path": {"before": {"eV_against_the_top_on_the_structures_mesh": -1.27, "parting_C2–C4_Å": 1.43, "bonded": "C to 3 Ru (×2); C to 1 Ru (×2)"}, "top": {"eV_against_the_top_on_the_structures_mesh": 0.0, "parting_C2–C4_Å": 2.14, "bonded": "C to 3 Ru (×3); C to 1 Ru"}, "after": {"eV_against_the_top_on_the_structures_mesh": -0.02, "parting_C2–C4_Å": 2.38, "bonded": "C to 3 Ru (×3); C to 1 Ru"}}, "at_the_top": {"bonds_to_the_slab_Å": {"C1–Ru(s)": [2.0, 2.04, 2.1], "C2–Ru(s)": [2.07], "C4–Ru(s)": [2.02, 2.08, 2.08], "C9–Ru(s)": [2.0, 2.01, 2.04]}, "own_bonds_Å": {"C1–C2": 1.33, "C2–H3": 1.08, "C4–C5": 1.45, "C5–H6": 1.09, "C5–C7": 1.37, "C7–H8": 1.09, "C7–C9": 1.44}, "bader_charge_e": -0.88, "bader_charges_e": {"C1": -0.33, "C2": -0.17, "H3": 0.15, "C4": -0.38, "C5": 0.04, "H6": 0.07, "C7": 0.04, "H8": 0.09, "C9": -0.37}, "work_function_eV": {"the_layer_alone": 6.38, "with_it": 5.22}, "wavenumbers_cm-1": "120i 203 282 302 339 419 429 464 473 518 543 569 609 628 733 772 872 888 1069 1107 1135 1324 1409 1418 3070 3089 3178", "to_the_nearest_spectators_Å": ["C1–O(l) 2.65", "C1–O(l) 2.70", "C4–O(l) 2.75"], "structure_Å": "C1 0.00 0.00 1.27; C2 -0.16 1.10 2.01; H3 -0.45 1.48 2.98; C4 1.40 2.41 1.32; C5 2.00 2.59 2.63; H6 1.42 2.85 3.52; C7 3.37 2.57 2.61; H8 4.00 2.78 3.49; C9 3.91 2.41 1.29; Ru(s) -1.41 -0.72 -0.02; Ru(s) 1.31 -0.76 -0.04; Ru(s) -0.07 1.69 0.02; Ru(s) 2.65 1.62 -0.05; Ru(s) 1.30 4.01 -0.01; Ru(s) 5.35 1.65 0.11; Ru(s) 4.01 4.00 0.01; O(l) 2.65 0.01 1.19; O(l) -1.43 -2.29 1.19; O(l) 2.62 4.87 1.21"}}, "doubts": ["Some of these results are doubtful; see the notes after them."], "notes_on_the_results": {"doubts": ["In rev-vdW-DF2 the minimum just after the top is shallow, and lies about 1.08 eV above the products' own states. The way on from there wasn't followed, so the barrier may be too low."]}, "run_times": ["a search for a fragment's layers with the learned potential PET-MAD (82 atoms): 707 s on 16 vCPUs (AMD EPYC).", "anneals by molecular dynamics, and relaxations with a learned potential, and not DFT (74 atoms): 107 s on one shared H100.", "relaxations with a learned potential, and not DFT (74 atoms): 1 s on one shared H100.", "rev-vdW-DF2 relaxation of a slab in our DFT code, 5 runs (74 atoms): 36 to 74 s each on 16 vCPUs (AMD EPYC, Intel Xeon).", "rev-vdW-DF2 single point on a slab in our DFT code, with a search for lower electronic states, 4 runs (74 to 83 atoms): 19 to 272 s each on 16 vCPUs (AMD EPYC).", "a search for a fragment's poses with the learned potential PET-MAD (73 atoms): 219 s on 16 vCPUs (AMD EPYC).", "a search for a step's saddles with the learned potential PET-MAD, 2 runs (73 to 83 atoms): 361 to 1,050 s each on 16 vCPUs (AMD EPYC, Intel Xeon).", "a search for a fragment's poses among spectators with the learned potential PET-MAD (83 atoms): 367 s on 16 vCPUs (AMD EPYC).", "rev-vdW-DF2 search for a saddle and its ends in our DFT code, with the learned potential PET-MAD choosing the steps (83 atoms): 445 s on 16 vCPUs (AMD EPYC).", "r²SCAN+rVV10 single point on a slab in our DFT code, with a search for lower electronic states, 2 runs (74 to 83 atoms): 116 to 175 s each on 16 vCPUs (AMD EPYC).", "optB88-vdW single point on a slab in our DFT code, with a search for lower electronic states, 2 runs (74 to 83 atoms): 38 to 108 s each on 16 vCPUs (AMD EPYC, Intel Xeon).", "RPBE single point on a slab in our DFT code, with a search for lower electronic states, 2 runs (74 to 83 atoms): 33 to 53 s each on 16 vCPUs (AMD EPYC).", "rev-vdW-DF2 force constants of an adsorbate by finite differences in our DFT code, 2 runs (83 atoms): 436 to 1,381 s each on 16 vCPUs (AMD EPYC, Intel Xeon)."]}